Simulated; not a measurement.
{"formula": "C18H22Cl4N6O4Pt", "space_group": "P-1", "property": "relaxed structure and formation energy", "method": {"name": "r²SCAN+rVV10", "program": "dft", "known_error": "On molecular and organic crystals with hydrogen in our tests, none with a Hubbard U, it put 14 formation energies 0.1 eV per atom below their measured enthalpies, and made volumes 5% too small, on average. Its competing phases and elements may have used any of our builds. Put on one zero, their energies agreed within 0.13 meV per atom in nine of ten, but about one magnetic run in fifty ended in another state."}, "notes": ["The values with spin–orbit coupling rest on a further run, with no atom moved. All the others leave it out.", "The hull is built from a list of measured and predicted phases of these elements, in the same method. Most of those were relaxed by a learned potential and then loosely by DFT, which in a few left the potential's cell as it was.", "In our tests the cohesive energies of 22 transition metals missed by 0.4 eV per atom on average, and a compound carries its elements' errors in proportion.", "The formation energy leaves out zero-point energy, which matters with so much hydrogen, and in our tests those of compounds rich in N–H bonds lay 0.06 to 0.19 eV per atom below their measured enthalpies.", "The cohesive energy is relative to free atoms, and not to free molecules.", "An organic compound can lie far above the hull and still keep, since its bonds change only over high barriers.", "The groups are judged by their atoms' distances, and leave out bonds to metals.", "A label such as C1 counts that element's sites, in the structure's order.", "The formation energy is relative to fcc Pt, graphite, O₂ molecules, N₂ molecules, H₂ molecules and Cl₂ molecules.", "Our list of phases has no other structure of this formula, so none was compared.", "In a crystal of molecules, the gap in r²SCAN+rVV10 was typically 35 to 45% narrower than by G₀W₀ in our tests."], "structure": {"cell": {"a": 6.445, "b": 7.915, "c": 11.905, "alpha": 73.51, "beta": 82.39, "gamma": 76.73}, "sites": [["Pt", "1a", 0, 0, 0], ["C", "2i", 0.1946, 0.7121, 0.6831], ["C", "2i", 0.2037, 0.8467, 0.5786], ["C", "2i", 0.2104, 0.535, 0.6807], ["C", "2i", 0.2265, 0.8059, 0.471], ["C", "2i", 0.2343, 0.4988, 0.5718], ["C", "2i", 0.2409, 0.6305, 0.4663], ["C", "2i", 0.3172, 0.8227, 0.8286], ["C", "2i", 0.3538, 0.4109, 0.1811], ["C", "2i", 0.4576, 0.2117, 0.2236], ["O", "2i", 0.2643, 0.2814, 0.4729], ["O", "2i", 0.2921, 0.1944, 0.6609], ["N", "2i", 0.1709, 0.7573, 0.7922], ["N", "2i", 0.2646, 0.3118, 0.5685], ["N", "2i", 0.2735, 0.9023, 0.9132], ["H", "2i", 0.0289, 0.7559, 0.8411], ["H", "2i", 0.1952, 0.9832, 0.5823], ["H", "2i", 0.1918, 0.4366, 0.2215], ["H", "2i", 0.2072, 0.4275, 0.7607], ["H", "2i", 0.2335, 0.9112, 0.3902], ["H", "2i", 0.2594, 0.5952, 0.3837], ["H", "2i", 0.3449, 0.4525, 0.086], ["H", "2i", 0.3695, 0.1269, 0.1989], ["H", "2i", 0.4033, 0.9338, 0.9357], ["H", "2i", 0.442, 0.497, 0.2041], ["H", "2i", 0.4576, 0.1716, 0.3191], ["Cl", "2i", 0.145, 0.2537, 0.9759], ["Cl", "2i", 0.1734, 0.8672, 0.1728]], "relaxed_in": "r²SCAN+rVV10", "before_relaxation": {"source": "a measured one from the Crystallography Open Database", "space_group": "P-1", "cell": {"a": 6.598, "b": 7.999, "c": 11.926, "alpha": 73.95, "beta": 82.16, "gamma": 75.83}, "sites": [["Pt", "1a", 0, 0, 0], ["C", "2i", 0.1993, 0.7125, 0.6837], ["C", "2i", 0.2043, 0.8438, 0.5798], ["C", "2i", 0.2165, 0.5363, 0.6829], ["C", "2i", 0.2255, 0.8006, 0.473], ["C", "2i", 0.2382, 0.4985, 0.5746], ["C", "2i", 0.2416, 0.6261, 0.4695], ["C", "2i", 0.318, 0.8215, 0.8305], ["C", "2i", 0.3542, 0.4123, 0.1756], ["C", "2i", 0.4602, 0.2154, 0.2204], ["O", "2i", 0.2626, 0.2797, 0.4772], ["O", "2i", 0.2954, 0.1968, 0.6637], ["N", "2i", 0.1746, 0.7605, 0.7927], ["N", "2i", 0.2664, 0.3117, 0.5718], ["N", "2i", 0.2713, 0.9021, 0.9146], ["H", "2i", 0.0587, 0.7492, 0.8375], ["H", "2i", 0.1932, 0.9637, 0.5817], ["H", "2i", 0.2105, 0.4339, 0.2113], ["H", "2i", 0.2136, 0.4454, 0.7535], ["H", "2i", 0.229, 0.891, 0.4021], ["H", "2i", 0.2545, 0.5951, 0.3971], ["H", "2i", 0.3513, 0.4418, 0.0904], ["H", "2i", 0.381, 0.14, 0.1987], ["H", "2i", 0.3826, 0.9177, 0.9402], ["H", "2i", 0.433, 0.487, 0.1966], ["H", "2i", 0.4582, 0.1845, 0.3068], ["Cl", "2i", 0.1332, 0.2518, 0.9748], ["Cl", "2i", 0.1691, 0.8741, 0.1714]]}}, "values": {"formation_energy_eV_per_atom": -0.193, "energy_above_hull_meV_per_atom": 342, "cohesive_energy_eV_per_atom": 4.59, "band_gap_eV": 2.2, "gap_is_direct": true, "least_direct_gap_eV": 2.2, "density_g_per_cm3": 2.12, "volume_Å3_per_atom": 10.28, "magnetic_order": "none", "formation_energy_with_spin_orbit_eV_per_atom": -0.194, "band_gap_with_spin_orbit_eV": 2.18, "least_direct_gap_with_spin_orbit_eV": 2.18, "covalent_groups_of_non_metals_per_formula_unit": {"C9H11N3O2": 2}, "dimensions_of_bonding": 0, "is_polar": false, "nearest_neighbours_Å": {"N–H": 1.01, "C–H": 1.08, "O–N": 1.23, "C–N": 1.3, "C–C": 1.39, "Pt–N": 2.03, "H–Cl": 2.3, "Pt–Cl": 2.33}, "neighbours": {"Pt": "2 N at 2.03 Å (180° apart) and 4 Cl at 2.33 Å [PtN₂Cl₄ octahedron, angles 86 to 94°]", "C1 and C5": "2 C at 1.39 Å and 1 N at 1.42 to 1.46 Å", "C2, C3, C4 and C6": "1 H at 1.08 Å and 2 C at 1.39 Å (C–C–C 118 to 120°)", "C7": "2 N at 1.30 and 1.34 Å (122° apart) and 1 C at 1.50 Å", "C8": "3 H at 1.09 Å and 1 C at 1.53 Å", "C9": "2 H at 1.09 Å (107° apart) and 2 C at 1.50 and 1.53 Å (C–C–C 110°)", "O1 and O2": "1 N at 1.23 Å", "N1": "1 H at 1.02 Å and 2 C at 1.34 and 1.42 Å (C–N–C 123°)", "N2": "2 O at 1.23 Å (124° apart) and 1 C at 1.46 Å", "N3": "1 H at 1.01 Å, 1 C at 1.30 Å and 1 Pt at 2.03 Å (C–N–Pt 134°)", "H1": "1 N at 1.02 Å, facing 1 Cl at 2.30 Å (N–H···Cl 146°)", "H2, H3, H4, H5, H6, H7, H8, H10 and H11": "1 C at 1.08 to 1.09 Å", "H9": "1 N at 1.01 Å, facing 1 Cl at 3.12 Å (N–H···Cl 140°, beyond van der Waals contact)", "Cl1": "1 H at 2.30 Å (bonded to another atom) and 1 Pt at 2.33 Å", "Cl2": "1 Pt at 2.33 Å"}, "lowest_mixture_of_other_formulas": [{"formula": "NH4Cl", "space_group": "P-43m", "share_of_atoms": 0.436, "formation_energy_eV_per_atom": -0.706, "structure_is_from": "the Materials Project"}, {"formula": "C", "share_of_atoms": 0.291}, {"formula": "NH4HCO3", "space_group": "Pccn", "share_of_atoms": 0.182, "formation_energy_eV_per_atom": -0.965, "structure_is_from": "the Materials Project"}, {"formula": "C3H3O3N3", "space_group": "C2/c", "share_of_atoms": 0.073, "formation_energy_eV_per_atom": -0.711, "structure_is_from": "the Materials Project"}, {"formula": "Pt", "share_of_atoms": 0.018}], "energy_above_that_mixture_meV_per_atom": 342}, "measured": ["Measured at 100 K: a = 6.598 Å, b = 7.999 Å, c = 11.926 Å, α = 73.95°, β = 82.16° and γ = 75.83° (Chernyshev et al., Dalton transactions, 2012; COD 7029939). The relaxed volume is 3.4% smaller. In the measured cell, the relaxed fractional coordinates put every atom but H within 0.09 Å of its measured place, and every H within 0.21 Å. A measured place of H is often rough, above all where it was found with X-rays, which hardly see H and put it too near the atom that it is bonded to."], "notes_on_the_results": {"notes": ["DFT reaches this structure both by itself and after a learned potential has taken the relaxation's first steps. No distortion of lower symmetry was looked for, except any that an order of spins or orbitals brings, so the crystal may be unstable against one.", "The strongest bonds, judged by their lengths, form separate PtC₁₈O₄N₆H₂₂Cl₄ groups, and the shortest contact between those is O–H at 2.34 Å. Between atoms other than H it is C–O at 3.03 Å.", "No moments survive from a start with parallel spins.", "The band gap is direct, at the zone-boundary point k = (0, 0.5, 0). Here k is in the reciprocal axes of the conventional cell."]}, "run_times": {"relaxation_and_ground_state": ["The learned potential PET-MAD, first guess at the structure, which DFT may not use (55 atoms): 49 s on 4 vCPUs (AMD EPYC).", "r²SCAN+rVV10 single point, 3 runs (55 atoms, 18 k-points): from 9 s to 13 s (spin-polarised) on 16 vCPUs (AMD EPYC), summing to 35 s.", "r²SCAN+rVV10 relaxation, 5 runs (55 atoms): from 12 s (18 k-points, 2 steps) to 56 s (18 k-points, 16 steps) on 16 vCPUs (AMD EPYC), summing to 2.2 min.", "r²SCAN+rVV10 single point with band energies, 3 runs (55 atoms, 18 k-points): from 10 s (bands at 15 k-points) to 26 s (bands at 105 k-points) on 16 vCPUs (AMD EPYC), summing to 52 s.", "r²SCAN+rVV10+SOC single point with band energies (55 atoms, 18 k-points, bands at 14 k-points): 36 s on 16 vCPUs (AMD EPYC).", "Together these used 71 vCPU-minutes."]}}